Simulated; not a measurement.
{"formula": "Zn3In2Se6", "space_group": "R3", "property": "point defect", "of": {"defect": "N on Se's site", "site": ["Se", "3a", 0, 0, 0.2957]}, "method": {"name": "HSE06 supercell at one k-point, with the atoms held where r²SCAN+rVV10 left them after a search in PBEsol, and corrected for its size", "program": "VASP 6.6.1, with our DFT code for the band gap and the permittivities, and pydefect 0.10.1 for the correction", "known_error": "Only two deep acceptors' levels were checked, which were 0.06 and 0.13 eV deeper than measured; it binds localised holes less deeply than our study in r²SCAN, by up to 2 eV in the widest gaps."}, "notes": ["Charges from +1 to −1 were calculated, in a supercell of 55 atoms whose images lie 10.4 Å apart. There, at one mean-value k-point, away from Γ, VASP relaxed twelve defect structures with PBEsol, and then, with r²SCAN+rVV10, the best at each charge that the defect held. A relaxation stops, often at its first step in the second functional, once it is predicted to gain under 4 meV more in the first or 8 meV in the second, and that gain is counted. One that runs out of steps may have up to 50 meV left. The size correction (after Kumagai and Oba) uses a static permittivity of 9.7 to 11.1 by axis. Of three sites it is on the one that is lowest at a charge of −1, by 0.10 and 0.22 eV in PBEsol. Its other charges were started only there, and on another site its levels may differ. Of the four sites that Se has, only three were calculated.", "Only the nearest neighbours are listed, so longer bonds may be left out.", "The remaining notes are on the crystal's structure and ground state.", "The gap in r²SCAN+rVV10 is typically 20 to 30% too narrow, by our tests."], "caution": "Some of these results are doubtful; see the notes after them.", "structure": {"cell": {"a": 6.956, "c": 19.848}, "sites": [["Zn", "9b", 0.0016, 0.3139, 0], ["In", "3a", 0, 0, 0.1632], ["In", "3a", 0, 0, 0.4964], ["Se", "3a", 0, 0, 0.2957], ["Se", "3a", 0, 0, 0.6279], ["Se", "3a", 0, 0, 0.9503], ["Se", "9b", 0.0363, 0.3699, 0.456]], "relaxed_in": "r²SCAN+rVV10", "starting_structure": "a calculated one, made by putting other elements into a structure from the Materials Project or the Crystallography Open Database and relaxing it with the learned potential PET-OMat"}, "values": {"host_band_gap_eV": 1.88, "stable_charges": [0, -1], "further_charges_may_be_stable": true, "transition_levels": [{"charges": "0/-1", "above_valence_band_eV": null, "below_conduction_band_eV": null}]}, "ground_state": {"method": "r²SCAN+rVV10", "program": "our DFT code", "energy_above_hull_meV_per_atom": 19, "magnetic_order": "none"}, "notes_on_the_results": {"notes": ["VASP then ran HSE06 on two of the defect's structures and on the perfect cell, with the atoms held. Those are the states that were stable in r²SCAN or might become so, and the hybrid hasn't tested any other charge. The valence-band top is the perfect cell's highest level, moved by r²SCAN's step from its k-point to the true top, and the gap of 1.9 eV is HSE06's by our DFT code.", "As the Fermi level rises through the gap, the defect's charge goes from 0 to −1. (0/−1) isn't settled: at a charge of 0, the study in r²SCAN, with self-interaction taken out, traps its hole, and the hybrid binds it less than that study does, and by under 0.6 eV if at all, on a structure from that study. It isn't known whether the defect can turn positive.", "Counting from the valence-band top, the study from r²SCAN+rVV10's energies, in the same gap, has (0/−1) at 0.41 eV. That study's energy at a charge of 0 isn't plain r²SCAN's, whose self-interaction tends to spread a carrier. The trapped hole's energy is taken from its orbital, as calculated in the same structure without that carrier.", "At a charge of −1, it has 3 Zn at 1.99 Å and 1 In at 2.17 Å, where Se had 3 Zn at 2.50 Å and 1 In at 2.63 Å.", "With self-interaction taken out, the study in r²SCAN traps a hole 0.41 eV from the valence-band top, at a charge of 0. Methods can differ by half an eV or more on such a carrier, even on one structure.", "These further numbers aren't settled. A state at a charge of 0 isn't counted, since a carrier is bound less than in r²SCAN with its self-interaction taken out. If it is counted, then by HSE06's own states, at 0 and −1, (0/−1) lies 0.17 eV above the valence-band top.", "No starting structure put a second hole into the first one's distortion, so a state with two may lie lower than any here, which would deepen its level or add one."]}, "run_times": {"this_property": ["Our DFT code, r²SCAN single point, 2 runs (11 atoms): 11 s (50 k-points) and 24 s (162 k-points) on 4 vCPUs (AMD EPYC).", "Our DFT code, r²SCAN single point with band energies, 4 runs (11 atoms): from 11 s (50 k-points, bands at 3 k-points) to 28 s (81 k-points, bands at 4 k-points) on 4 vCPUs, summing to 77 s.", "Our DFT code, HSE06 single point (11 atoms, 4×4×4 k-mesh): 53 s on 16 vCPUs (AMD EPYC).", "Our DFT code, r²SCAN DFPT Γ-point phonons, permittivity and Born charges with their ground state (11 atoms, 98 k-points, further k-points of its own for the field's response): 72 s on 16 vCPUs (AMD EPYC).", "pydefect, finite-size charge corrections, 18 runs: 2 to 5 s each on 4 vCPUs, summing to 51 s.", "Its runs, timed or not, include those on the perfect crystal, and the semilocal search for the defect's structures."]}}